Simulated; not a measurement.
{"film": "amorphous Ga–Zn oxide (Ga:Zn = 5:1)", "defect": "two H in an oxygen vacancy", "series": "Pairs of H in oxygen vacancies in amorphous Ga–Zn oxide (Ga:Zn = 5:1), from site to site", "method": "Plane-wave PAW DFT in our DFT code, at the one k-point (¼, ¼, ¼) and at the film's own fixed lattice. r²SCAN found the structures, with the middle of a smooth cutoff at 330 eV in the searches and then at 540 eV. HSE06, DD-PBE0 and HISS are single points at those structures, at 510 eV. DD-PBE0 has 1/ε∞ = 0.309 of exact exchange, by the film's calculated ε∞, and HISS is a double range-separated hybrid. An even number of electrons was relaxed without spin, and then tested for a lower magnetic state in r²SCAN, but in the hybrids only at saddles with a narrow gap. \"HSE06, relaxed\" is no single point, but has each structure converged again in HSE06. At each charge DFT relaxed starting structures about the site, and for a full shell that stayed there a learned potential proposed more. The lowest form at the site was taken, which needn't be the lowest in the cell. Where hops were searched, it then settled, step by step, into any lower minimum that it reaches with its electrons kept, either over less than 0.2 eV or, if that minimum is no hop away, by a way no higher than its lowest hop. Values are for the settled form unless they say otherwise. At charge 0 only forms with both H on metals were searched, and others may lie lower. At +2, which was searched less widely, the pair is H₂, or one H on metal with a hydroxyl near it. A formation energy has the Fermi level at the conduction edge, counts O from ½O₂ and H from ½H₂ at rest, and has Kumagai and Oba's correction for a charge's images. A level (q/q′) is the Fermi level at which those charges tie. Levels are counted from the same method's conduction edge in the perfect cell, with its atoms at rest, so a negative one is in the gap and a positive one in the band. That edge is at Γ, from a 2×2×2 mesh. Electrons that spread over more than a quarter of the atoms are the band's, and give no value. Atoms' shares and charges, lengths and harmonic wavenumbers are r²SCAN's. A free energy adds the ideal gas and three modes for each atom that comes or goes, and no other change in the film's vibrations or edges. To see whether the glass itself had relaxed, each full shell's form was undone, with any missing O put back in the best of up to 25 holes. A form one hop away wasn't, and may include such a gain. It's the end of one of the lowest few hops, and others may end lower. In, Ga and Zn count as bonded to O within 2.65, 2.35 and 2.5 Å, and to H within 2.45, 2.2 and 2.25. A bond to O is broken or made if it passes that by 0.15 Å on both sides. Coordinates are in Å from the O, the vacant site, the H or the middle of two H.", "film's_making": "The film is modelled by 8 cubic, periodic and stoichiometric cells of 174 atoms, with no surface and no hydrogen of their own. A learned potential cooled each from a melt, at 10 K/ps from 1,900 to 700 K, at no pressure. r²SCAN relaxed the cells to zero pressure, though a cube keeps a shear stress of about 1 GPa, and aged them: it put a vacancy (neutral, and +2) or a proton at each O, or a hydride beside each metal atom, relaxed, undid that and relaxed again, and kept any form that was over 0.04 eV lower with no O–O or metal–metal bond. A wider search can still find lower ones. A sputtered or ALD film isn't made so, and its structure may differ.", "known_errors": "At 34 sites r²SCAN's search was repeated with twice the effort and another seed. Of their 60 forms, 49 kept their energy within 0.05 eV. Seven came out lower, by up to 0.4 eV (about 30% of r²SCAN's gap), and four higher, by up to 0.75. Forms in five compositions were relaxed again in cells eight times as large, in r²SCAN at the lower cutoff and with no new search. Some bare vacancies then gave their electrons to the band, and fell by 0.4 to 1.5 eV (30% of r²SCAN's gap or more), so the small cell can hold forms that a film wouldn't. They were all three neutral ones whose filled level lay within 0.3 eV of the conduction edge, three of 13 from there to 0.7, and seven of nine at +1 within 0.6, but none of 13 deeper forms. With electrons kept at the defect, 39 levels moved by 0.05 eV (root mean square; 4% of that gap), and 81 formation energies by 0.06, but 20 others, in which more than five atoms move over 0.5 Å, by 0.18 (15%). At the same structures, 16 r²SCAN levels differed in VASP by 0.04 eV, and 40 formation energies by 0.07 (root mean squares; 3 and 5% of the gap). From each method's conduction edge, 29 levels lay on average 0.57 eV higher in r²SCAN than in the RPA with G₀W₀'s edge, and 0.40 higher in HSE06 (19 and 14% of G₀W₀'s gap). DD-PBE0's and HISS's differed from the RPA's by 2 and 5% of it (root mean squares), though their gaps are 17% wider.", "lab_check": "We found no measured thermodynamic level or formation energy of this defect in an amorphous film, so those and their trends with composition are unchecked. HSE06's gap of amorphous InGaZnO₄ is 21% under measured ones, and DD-PBE0's and HISS's are 8 to 9% over.", "cell": {"atoms": "Ga60 Zn12 O102", "side_Å": 12.78, "film's_density_g/cm³": 5.2}, "site": "cell 4, site 169 (Ga3), an O that was chosen at random, apart from its cell's others, but its defect then led to a lower form of the cell, in which it needn't be a typical one", "that_O_in_the_perfect_film": {"its_metals_(and_how_many_O_each_has)": "Ga at 1.84 Å (4 O), Ga at 1.94 Å (5 O), Ga at 2.07 Å (5 O)", "Bader_charge_e": -1.3, "electron's_potential_energy_over_the_mean_at_O_eV": 0.5, "atoms_within_3.5_Å_xyz": "O 0.00 0.00 0.00; Ga -1.64 0.80 0.27; Ga -0.63 -1.79 0.42; Ga 1.61 1.20 0.51; O -2.37 -0.93 0.40; O 2.68 0.02 -0.39; O 1.07 1.26 2.25; O -0.51 -1.39 2.37; O 1.37 2.23 -1.07; O -1.64 1.56 1.99; Ga -0.26 0.32 3.00; O -2.69 1.66 -0.93; O -1.15 -2.87 -1.32; Ga 2.61 0.60 -2.12"}, "cell's_gap_eV": {"r²SCAN": 2.28, "HSE06": 3.46, "DD-PBE0": 4.77, "HISS": 4.49, "HSE06, relaxed": 3.47}, "calculated_static_permittivity_in_the_correction": 11.0, "charges": [{"charge": "+2", "starting_structures": "31, of which 2 went to another place or bonding", "hydrogen_is": "one H on metal and a hydroxyl", "hydrogen": [{"nearest_O_Å": 2.637, "its_metals": "Ga at 1.53 Å (3 O)", "other_H_Å": 4.378, "Bader_charge_e": -0.33}, {"nearest_O_Å": 1.001, "next_O_Å": 1.63, "between_those_O_Å": 2.56, "nearest_O's_metals": "Ga at 1.86 Å (4 O), Ga at 1.89 Å (4 O)", "other_H_Å": 4.378, "Bader_charge_e": 0.64}], "from_the_chosen_site_Å": 1.66, "film's_change": {"furthest_move": "Ga by 1.48 Å", "move_over_0.5_Å": "6 Ga, 3 Zn and 5 O", "bonds_broken": "7 Ga–O and 1 Zn–O", "bonds_made": "3 Ga–O and 2 Zn–O"}, "atoms_within_3.5_Å_xyz": "O -1.51 -0.41 -0.67; Ga -0.61 1.16 -1.31; O 0.25 -0.76 1.70; Ga 0.59 1.07 1.64; O -0.54 1.95 0.42; H 0.72 0.74 -1.93; H -0.72 -0.74 1.93; Ga -0.98 -2.16 -0.90; O 2.16 1.57 0.95; O -2.16 -0.01 2.13; Ga -3.12 -0.16 0.41; O 0.63 -3.05 -0.66", "H's_wavenumbers_cm⁻¹": [3047, 2066, 1137, 961, 598, 570], "formation_energy_eV": {"r²SCAN": 2.87, "HSE06": 3.2, "DD-PBE0": 4.23, "HISS": 3.96, "HSE06, relaxed": 3.24}, "of_which_the_images'_correction_in_r²SCAN_eV": 0.47, "to_add_for_a_free_energy_eV": {"note": "Those two gases can't be in equilibrium together. In H₂, water sets a far lower potential for O, which wasn't calculated."}}, {"charge": "+1", "starting_structures": "2, of which 1 gave electrons to the conduction band", "hydrogen_is": "H₂", "hydrogen": [{"nearest_O_Å": 2.618, "other_H_Å": 0.746, "Bader_charge_e": 0.03}, {"nearest_O_Å": 2.748, "other_H_Å": 0.746, "Bader_charge_e": -0.03}], "trapped_electrons": {"of_the_highest_filled_level": "Ga with 3 O has 47% (and gains 0.56 e)"}, "from_the_chosen_site_Å": 2.31, "film's_change": {"furthest_move": "Ga by 0.98 Å", "move_over_0.5_Å": "1 Ga, 1 Zn and 1 O", "bonds_broken": "1 Ga–O", "bonds_made": "1 Ga–O and 1 Zn–O"}, "trapped_electrons'_Kohn–Sham_level_eV": {"r²SCAN": -1.2, "HSE06": -1.83, "DD-PBE0": -2.99, "HISS": -2.49, "HSE06, relaxed": -1.82}, "formation_energy_eV": {"r²SCAN": 4.09, "HSE06": 4.37, "DD-PBE0": 4.95, "HISS": 4.98, "HSE06, relaxed": 4.39}, "of_which_the_images'_correction_in_r²SCAN_eV": 0.1}, {"charge": "0", "starting_structures": "39", "hydrogen_is": "two H on metals", "hydrogen": [{"nearest_O_Å": 2.477, "its_metals": "Ga at 1.53 Å (4 O)", "other_H_Å": 2.487, "Bader_charge_e": -0.36}, {"nearest_O_Å": 2.313, "its_metals": "Ga at 1.52 Å (3 O)", "other_H_Å": 2.487, "Bader_charge_e": -0.36}], "from_the_chosen_site_Å": 0.4, "film's_change": {"furthest_move": "O by 0.57 Å", "move_over_0.5_Å": "1 O", "bonds_made": "1 Zn–O"}, "H's_wavenumbers_cm⁻¹": [2107, 2054, 692, 642, 608, 514], "formation_energy_eV": {"r²SCAN": 2.97, "HSE06": 2.85, "DD-PBE0": 2.82, "HISS": 2.85, "HSE06, relaxed": 2.85}, "to_add_for_a_free_energy_eV": {"for its H, against 0.05 bar of H₂": {"100 °C": 0.64, "250 °C": 0.87}, "note": "Those two gases can't be in equilibrium together. In H₂, water sets a far lower potential for O, which wasn't calculated."}}], "level_(+2/0)_from_the_conduction_edge_eV": {"r²SCAN": 0.05, "HSE06": -0.17, "DD-PBE0": -0.71, "HISS": -0.55, "HSE06, relaxed": -0.19}, "stable_charge_at_the_conduction_edge,_before_any_hop": {"r²SCAN": "+2", "HSE06": "0", "DD-PBE0": "0", "HISS": "0", "HSE06, relaxed": "0"}, "those_methods_agree_on_it": false, "notes": ["Adding this defect and undoing it lowered the cell by 0.09 eV in r²SCAN, so the search began again from the lower cell, in which the chosen O may have moved, and all values are counted from that."], "note_on_the_runs": "A run of rough relaxations has up to four, with the time of all and the steps of the longest.", "run_times": ["rough r²SCAN relaxations of a search, in our DFT code, 39 runs (174 to 175 atoms): 102 to 2,871 s each on 4 vCPUs (AMD EPYC, Intel Xeon).", "relaxations with a learned potential, and not DFT, 4 runs (175 atoms): 6 to 10 s each on one shared H100.", "r²SCAN relaxation and single point, in our DFT code, 5 runs (174 to 175 atoms): 12 to 19 s each on one H100.", "rough r²SCAN relaxations of a search, in our DFT code, 29 runs (174 to 175 atoms): 9 to 46 s each on one H100.", "single points in HSE06, DD-PBE0, HISS, with the search for lower states, in our DFT code, 4 runs (174 to 175 atoms): 37 to 95 s each on one H100.", "HSE06 relaxation and single point, in our DFT code, 4 runs (174 to 175 atoms): 21 to 38 s each on one H100.", "r²SCAN force constants by finite differences, in our DFT code, 3 runs (174 to 175 atoms): 406 to 1,046 s each on 8 vCPUs (AMD EPYC 9755).", "the molecule O₂ in each method, in our DFT code (2 atoms): 44 s on one H200.", "the molecule H₂ in each method, in our DFT code (2 atoms): 41 s on one H200.", "rough r²SCAN relaxations of a search, in our DFT code (174 atoms): 8 s on one H200.", "single points in r²SCAN, HSE06, DD-PBE0, HISS, with the search for lower states, in our DFT code (174 atoms): 119 s on one H100.", "single points in HSE06, with the search for lower states, in our DFT code (174 atoms): 39 s on one H100.", "r²SCAN relaxation and single point, in our DFT code (174 atoms): 11 s on one H200."]}